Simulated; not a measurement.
{"formula": "La2S3", "space_group": "Pnma", "property": "sound speeds, the Debye temperature, and rough estimates of the thermal conductivity", "method": {"name": "Christoffel's equation for sound, starting from the crystal as relaxed in r²SCAN+D4", "program": "dft", "run_in": "r²SCAN+D4", "by_quantity": ["Debye temperature, longitudinal speed of sound, transverse speed of sound: r²SCAN+D4, from the elastic constants"], "in_general": "The elastic constants, from strained cells in the ground state's own method, give the speeds and the Debye temperature. Cahill's model gives the conductivity of a glass, and Slack's formula a rough one for the crystal, with no scattering calculated and the anharmonicity guessed from Poisson's ratio. In our test on 51 measured crystals, with r²SCAN's elastic constants, Slack's was typically off by a factor of 2.6, either way. The ground state's own program gives the stresses. Our own scripts fit the elastic constants to them, and apply the published formulas."}, "values": {"longitudinal_sound_speed_of_a_polycrystal_in_km/s": 4.99, "shear_sound_speed_of_a_polycrystal_in_km/s": 2.69, "Debye_mean_of_the_sound_speeds_in_km/s": 3.0, "highest_sound_speed_in_any_direction_in_km/s": 5.35, "lowest_sound_speed_in_any_direction_in_km/s": 2.38, "acoustic_impedance_of_a_polycrystal_in_MRayl": 24.8, "Debye_temperature_from_the_elastic_constants_in_K": 305, "least_lattice_thermal_conductivity_at_300_K_by_Cahill's_model_in_W/(m_K)": 0.63, "lattice_thermal_conductivity_at_300_K_by_Slack's_formula_in_W/(m_K)": 2.9}, "structure": {"cell": {"a": 7.596, "b": 4.152, "c": 15.86}, "sites": [["La", "4c", 0.1455, 0.25, 0.2045], ["La", "4c", 0.2644, 0.25, 0.9558], ["S", "4c", 0.011, 0.25, 0.3905], ["S", "4c", 0.1463, 0.25, 0.7803], ["S", "4c", 0.3714, 0.25, 0.5671]], "relaxed_in": "r²SCAN+D4", "starting_structure": "a measured one from the Crystallography Open Database"}, "notes_on_the_results": {"notes": ["Sound, from the elastic constants by the DFT code's r²SCAN+D4: in a polycrystal 4.99 km/s lengthwise and 2.69 in shear, from a bulk modulus of 75.7 GPa, a shear modulus of 36.0 GPa and a density of 4.97 g/cm³. Its acoustic impedance is 24.8 MRayl.", "The three waves' speeds in km/s are 4.59, 2.89 and 2.76 along a; 5.35, 2.89 and 2.70 along b; 4.83, 2.76 and 2.70 along c. Over all directions they range from 2.38 to 5.35.", "Debye temperature: 305 K, from a mean speed of 3.00 km/s, which is over the single crystal's directions and weights the slowest waves most.", "Cahill's model gives 0.63 W/(m K) at 300 K for the conductivity that its lattice would have as a glass, which is roughly the least that it could have.", "Slack's formula gives 2.9 W/(m K) at 300 K, for 20 atoms in the primitive cell and a Grüneisen parameter of 1.74, which is only guessed from Poisson's ratio, 0.29. No scattering of phonons was calculated.", "A scan of these strained cells with the program dftd4 found no sharp step in D4."]}, "run_times": {"this_calculation": ["r²SCAN+D4 relaxation in a fixed cell for the elastic constants, 7 runs (20 atoms, 48 k-points): from 14 s (4 steps) to 24 s (5 steps) on 16 vCPUs, summing to 2.1 min.", "dftd4, D4 dispersion coefficients under strain (20 atoms): 1 s on 4 vCPUs (AMD EPYC).", "Together these used 33 vCPU-minutes."]}}